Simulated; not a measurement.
{"formula": "La2Rh4As3P", "space_group": "P-4m2", "property": "orbital make-up of the electronic states", "method": {"name": "r²SCAN, with Löwdin's projections of the states", "program": "our DFT code", "known_error": "In our tests on 61 crystals, our DFT code and VASP agreed within 0.05 eV on a centre and 1 point on a share nine times in ten, but another choice of orbitals often changes a share by 10 to 60% of itself, and typically moves a centre by 0.1 eV, or by 0.3 for an early metal's d and 0.7 for a metal's p."}, "notes": ["Our DFT code projects the states on free atoms' orbitals, made orthogonal by Löwdin's method, and our own script averages over energy, so counts and shares are approximate.", "A shell's centre is the mean energy of the middle 80% of its filled states, over all its element's atoms, and its marks are the means around their 10% and 90% points. Its count includes its share of the bonds, so a formally empty shell has one too.", "Energies are from the Fermi level, and states are counted down to −12 eV, or −17 for La 5d, As 4s, As 4p and P 3p. A shell may have gaps between its marks, so its centre is a mean and needn't be a level. Weight in a distant band can pull a mark far out, and the centre too.", "Densities of states are of both spins, and are converged to about 5%, except beside narrow peaks and in dips. Those at the Fermi level are averaged over about 0.1 eV, so beside a steep edge they take in its tail.", "The rest of the states lies in shells that aren't named, such as most elements' outer s, or in no orbital, as between the atoms. Most metals' empty p shells aren't projected on, so their neighbours' counts and shares take in part of that weight.", "The d shell of La is wide enough to take in part of the neighbours' states, so its weight in the filled states and at the Fermi level can be too high.", "The f shell of La is empty in the free atom, so its count is mixed in from other states, and its weight in the filled states and at the Fermi level depends much on the projection."], "caution": "The crystal's structure or ground state is in some doubt; see the notes after the results.", "structure": {"cell": {"a": 4.318, "c": 9.783}, "sites": [["La", "2g", 0, 0.5, 0.2594], ["Rh", "1a", 0, 0, 0], ["Rh", "1b", 0.5, 0.5, 0], ["Rh", "2g", 0, 0.5, 0.6074], ["As", "1c", 0.5, 0.5, 0.5], ["As", "2g", 0, 0.5, 0.8634], ["P", "1d", 0, 0, 0.5]], "relaxed_in": "r²SCAN", "starting_structure": "a calculated one from the Alexandria database"}, "values": {"filled_shells": {"La 5d": {"electrons_per_atom": 2.2, "centre_eV": -2.85, "lower_mark_eV": null, "upper_mark_eV": -0.4}, "La 4f": {"electrons_per_atom": 0.2, "centre_eV": -2.04, "lower_mark_eV": -5.5, "upper_mark_eV": -0.3}, "Rh 4d": {"electrons_per_atom": 8.3, "centre_eV": -2.99, "lower_mark_eV": -5.3, "upper_mark_eV": -1.2}, "As 4s": {"electrons_per_atom": 1.5, "centre_eV": -11.91, "lower_mark_eV": -12.6, "upper_mark_eV": -7.7}, "As 4p": {"electrons_per_atom": 3.4, "centre_eV": -4.22, "lower_mark_eV": -6.0, "upper_mark_eV": -1.0}, "P 3p": {"electrons_per_atom": 3.5, "centre_eV": -4.28, "lower_mark_eV": -6.6, "upper_mark_eV": -1.0}}, "states_at_the_fermi_level_per_eV_per_atom": 0.54, "mean_states_per_eV_per_atom_in_ranges_from_the_fermi_level": {"−1.5 to 0 eV": 0.6, "−0.3 to 0 eV": 0.54, "0 to 0.3 eV": 0.49, "0 to 1.5 eV": 0.41}, "shares_at_the_fermi_level_percent": {"Rh 4d": 45, "La 5d": 20, "As 4p": 19, "P 3p": 4, "La 4f": 3, "As 4s": 2, "the rest": 6}, "states_at_the_fermi_level_per_eV_per_atom_of_its_element": {"La 5d": 0.55, "La 4f": 0.092, "Rh 4d": 0.61, "As 4s": 0.034, "As 4p": 0.34, "P 3p": 0.2}}, "ground_state": {"method": "r²SCAN", "program": "our DFT code", "energy_above_hull_meV_per_atom": 43, "magnetic_order": "antiferromagnetic", "kind_of_order_is_decided_in_this_method": false}, "notes_on_the_results": {"notes": ["Part of La 5d lies far down, among the s bands, which pull its lower mark down to −9.0 eV, so that isn't given as a value.", "Within 1.5 eV of the Fermi level the density of states, per eV and atom and averaged over about 0.1 eV, is highest (0.95) at the lower end of that range. Within 1.5 eV of the Fermi level it is lowest (0.29) at +1.25 eV.", "The remaining notes are on the crystal's structure and ground state.", "The magnetic order is undecided, since the lowest states are too close to rank with confidence. DFT often gives a metal weak moments that the real one lacks, so this one's may not be real."]}, "run_times": {"this_property": ["Our DFT code, r²SCAN single point with density of states (20 atoms, 192 k-points, 900-point k-mesh for the density of states, spin-polarised): 3.9 min on 16 vCPUs (AMD EPYC)."]}}